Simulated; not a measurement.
{"formula": "MgF2", "space_group": "P4_2/mnm", "property": "the optical frequencies, with the atoms that move in each", "method": {"name": "lattice dynamics at Γ, starting from the crystal as relaxed in PBE", "program": "our DFT code", "run_in": "PBE", "as_run": ["Our DFT code calculated the vibrations at Γ by perturbation theory in PBE, for the relaxed crystal."], "in_general": "The harmonic frequencies at the zone centre of the primitive cell are calculated in the ground state's own method and magnetic order, for a metal or an insulator. They leave out the longitudinal shift, anharmonicity and the rest of the zone, so they can't show that a crystal is stable. Against 15 or more crystals' measurements, r²SCAN's and HSE06's highest frequency was typically 2 or 3% off, more if soft. Our DFT code gives the force constants, or VASP the forces on displaced atoms, from which our own scripts take them. The scripts impose the crystal's symmetry and the acoustic sum rule, and find the modes."}, "notes": ["Our DFT code calculated the vibrations at Γ by perturbation theory in PBE, for the relaxed crystal."], "values": {"lowest_optical_vibration_at_Γ_in_cm⁻¹": 92, "highest_vibration_at_Γ_without_the_longitudinal_shift_in_cm⁻¹": 487}, "structure": {"cell": {"a": 4.699, "c": 3.093}, "sites": [["Mg", "2a", 0, 0, 0], ["F", "4f", 0.3036, 0.3036, 0]], "relaxed_in": "PBE", "starting_structure": "a measured one from the Crystallography Open Database"}, "notes_on_the_results": {"notes": ["Optical vibrations at Γ in cm⁻¹, each with the element that has the largest share of its kinetic energy: 92 (100% F), 199 (57% Mg), 237 (×2, 70% F), 273 (×2, 100% F), 289 (100% F), 372 (61% Mg), 377 (100% F), 381 (×2, 86% Mg), 394 (57% F), 422 (×2, 55% F), 487 (100% F). In a polar crystal these are the transverse frequencies.", "Each element's frequency in cm⁻¹, if one of its atoms moved in every primitive cell, all in step, with the other atoms held, as a root mean square over sites and directions: Mg 321 and F 302. That leaves out the forces between an atom and its own copies, the nearest 3.1 Å away, so an atom that moved alone could be far faster. The root mean square of all the frequencies at Γ, with the three acoustic ones as zero, is 309 cm⁻¹."]}, "run_times": {"this_calculation": ["Our DFT code, PBE DFPT Γ-point phonons with their ground state (6 atoms, 128 k-points): 12 s on 4 vCPUs (Intel Xeon)."]}}